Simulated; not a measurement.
{"formula": "Ca2LaRh", "space_group": "Cmcm", "property": "electron–phonon coupling and superconductivity", "method": {"name": "Harmonic phonons and their coupling to the electrons by linear response in r²SCAN, without spin–orbit coupling, and then the isotropic Eliashberg equations, with an assumed μ* of 0.13, the conventional value (arXiv:cond-mat/9604124), which we take at the phonons' root mean square energy", "program": "dft", "known_error": "In our tests on 39 superconductors it gave 0.3 to 5.5 times the measured transition temperature, and typically 1.3 times, on 20 its λ was typically 1.5 times the value inferred from experiment, and a few metals that hardly superconduct, or don't, got transitions of up to 12 K."}, "notes": ["The mesh of phonons stands for a supercell 12 Å wide. The electrons' smearing of 0.4 eV, with which the phonons were calculated, can hide a weak charge-density wave. For the sums over the Fermi surface, the phonons and their coupling were interpolated onto a much denser mesh.", "A transition temperature of zero means that none was found down to 0.1 K."], "caution": "Some of these results are doubtful; see the notes after them.", "values": {"electron_phonon_coupling_lambda": 0.14, "lambda_by_the_element_that_moves": {"Ca": 0.04, "La": 0.04, "Rh": 0.05}, "three_lowest_branches_share_of_lambda_percent": 26, "most_strongly_coupled_share_of_the_zone_that_gives_half_of_lambda_percent": 37, "superconducting_temperature_K": 0.0, "superconducting_temperature_at_other_mu_star_K": {"0.10": 0, "0.16": 0}, "superconducting_temperature_anisotropic_K": 0.0, "sommerfeld_coefficient_with_phonon_enhancement_mJ_per_K2_per_mol_of_formula_units": 4.2, "states_of_both_spins_at_fermi_level_per_eV_per_atom": 0.39, "plasma_energy_eV": 1.7, "root_mean_square_fermi_speed_1e6_m_per_s": 0.3, "coupling_weighted_logarithmic_mean_phonon_energy_meV": 9.3, "coupling_weighted_root_mean_square_phonon_energy_meV": 12, "lambda_times_mean_square_phonon_energy_meV2": 19, "phonon_energy_below_which_half_of_lambda_lies_meV": 8.6, "highest_phonon_energy_meV": 24}, "structure": {"cell": {"a": 3.955, "b": 13.102, "c": 9.864}, "sites": [["Ca", "8f", 0, 0.1492, 0.0725], ["La", "4c", 0, 0.4102, 0.25], ["Rh", "4c", 0, 0.7742, 0.25]], "relaxed_in": "r²SCAN", "starting_structure": "a calculated one from the Alexandria database"}, "ground_state": {"method": "r²SCAN", "program": "dft", "energy_above_hull_meV_per_atom": 0, "magnetic_order": "none"}, "notes_on_the_results": {"notes": ["The density of states is averaged over much less than 0.1 eV, and a mean over that range differs from it.", "With an eighth of the points on the mesh for the Fermi surface, λ comes out within 1%. The density of states on the mesh for the Fermi surface is 7% below the converged one, so λ is probably about as much too low. The figure that is given for the states at the Fermi level is the converged one, and not the mesh's. There were 2 runs, in which the phonons' mesh, the k-points and the Fermi surface's mesh stood for supercells of the following widths. At 12, 36 and 95 Å, the Fermi surface wasn't well resolved, and λ was 0.14. The run at 12, 36 and 142 Å gave this result. The phonons' own mesh wasn't refined. At q = (0, 0, 0.5), q = (0, 1, 0), q = (0.5, 0.5, 0) and q = (0.5, 0.5, 0.5) in the reciprocal axes of the cell that is given, where a distortion would double the primitive cell, the phonons are merely interpolated, so an instability there could be missed."]}, "run_times": {"this_property": ["r²SCAN single point, 2 runs (8 atoms): 15 s (48 k-points) and 59 s (432 k-points) on 4 vCPUs (Intel Xeon).", "r²SCAN relaxation (8 atoms, 160 k-points, 4 steps): 12 s on 16 vCPUs (Intel Xeon).", "r²SCAN DFPT electron–phonon coupling with its ground state, Boltzmann resistivity and Eliashberg equations, 2 runs (8 atoms, 162 k-points, 6-point q-mesh): 45 min (3,072-point fine k- and q-mesh) and 46 min (10,368-point fine k- and q-mesh) on 60 vCPUs (Intel Xeon).", "Together these used 92 vCPU-hours."]}}